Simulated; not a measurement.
{"formula": "Y2ScAlS6", "space_group": "R3", "property": "relaxed structure and formation energy", "method": {"name": "r²SCAN", "program": "dft", "known_error": "On compounds other than oxides and halides in our tests, it missed measured formation enthalpies by 0.06 eV per atom and volumes by 1.6% on average. Its competing phases and elements may have used one too. Put on one zero, their energies agreed within 0.13 meV per atom in nine of ten, but about one magnetic run in fifty ended in another state."}, "notes": ["A learned potential took the relaxation's first steps, and DFT finished it. No distortion of lower symmetry was looked for, except any that an order of spins or orbitals brings, so the crystal may be unstable against one.", "The hull is built from a list of measured and predicted phases of these elements, in the same method. Most of those were relaxed by a learned potential and then loosely by DFT, which in a few left the potential's cell as it was.", "In our tests the cohesive energies of 22 transition metals missed by 0.4 eV per atom on average, and a compound carries its elements' errors in proportion.", "A label such as Y1 counts that element's sites, in the structure's order.", "Our list of phases has no other structure of this formula, so none was compared.", "The gap in r²SCAN is typically 20 to 30% too narrow, by our tests."], "values": {"formation_energy_eV_per_atom": -1.989, "energy_above_hull_meV_per_atom": 87, "cohesive_energy_eV_per_atom": 5.35, "band_gap_eV": 2.27, "gap_is_direct": false, "least_direct_gap_eV": 2.54, "density_g_per_cm3": 3.36, "volume_Å3_per_atom": 21.84, "magnetic_order": "none", "dimensions_of_bonding": 3, "is_polar": true, "nearest_neighbours_Å": {"Al–S": 2.41, "Sc–S": 2.54, "Y–S": 2.69}, "neighbours": {"Y1": "6 S (3 at 2.69 and 3 at 2.79 Å) [YS₆ octahedron, angles 77 to 109°]", "Y2": "6 S (3 at 2.72 and 3 at 2.76 Å) [YS₆ octahedron, angles 75 to 107°]", "Sc": "6 S (3 at 2.54 and 3 at 2.64 Å) [ScS₆ octahedron, angles 84 to 96°]", "Al": "6 S (3 at 2.41 and 3 at 2.50 Å) [AlS₆ octahedron, angles 85 to 96°]", "S1": "1 Al at 2.41 Å, 1 Sc at 2.64 Å and 2 Y at 2.72 and 2.79 Å", "S2": "1 Al at 2.50 Å, 1 Sc at 2.54 Å and 2 Y at 2.69 and 2.76 Å"}, "shortest_distances_of_other_pairs_Å": {"Y–Al": 3.54, "Y–Sc": 3.55}, "lowest_mixture_of_other_formulas": [{"formula": "Y3AlS6", "space_group": "Cmc2_1", "share_of_atoms": 0.444, "formation_energy_eV_per_atom": -2.131, "structure_is_by_analogy": true}, {"formula": "YSc3S6", "space_group": "C2/m", "share_of_atoms": 0.333, "formation_energy_eV_per_atom": -2.26, "structure_is_from": "our own calculations"}, {"formula": "Y3Al5S12", "space_group": "Ia-3d", "share_of_atoms": 0.222, "formation_energy_eV_per_atom": -1.693, "structure_is_from": "Alexandria"}], "energy_above_that_mixture_meV_per_atom": 87}, "structure": {"cell": {"a": 6.606, "c": 17.335}, "sites": [["Y", "3a", 0, 0, 0], ["Y", "3a", 0, 0, 0.5003], ["Sc", "3a", 0, 0, 0.205], ["Al", "3a", 0, 0, 0.7044], ["S", "9b", 0.0498, 0.3355, 0.7756], ["S", "9b", 0.0605, 0.705, 0.2804]], "relaxed_in": "r²SCAN", "before_relaxation": {"source": "a calculated one from the Alexandria database", "space_group": "R3", "cell": {"a": 6.636, "c": 17.345}, "sites": [["Y", "3a", 0, 0, 0], ["Y", "3a", 0, 0, 0.5005], ["Sc", "3a", 0, 0, 0.2052], ["Al", "3a", 0, 0, 0.7047], ["S", "9b", 0.0504, 0.3361, 0.776], ["S", "9b", 0.0608, 0.7053, 0.281]]}}, "notes_on_the_results": {"notes": ["Through its 6 S, Y1 shares a face with 1 Sc, edges with 3 Al, and corners with 6 Y (Y–S–Y 121 to 122°) and 3 Sc. Through its 6 S, Y2 shares a face with 1 Al, edges with 3 Sc, and corners with 6 Y (Y–S–Y 121 to 122°) and 3 Al. Through its 6 S, Sc shares a face with 1 Y, edges with 3 Y, and corners with 3 Y and 6 Al. Through its 6 S, Al shares a face with 1 Y, edges with 3 Y, and corners with 3 Y and 6 Sc.", "The formation energy is relative to hcp Y (ferromagnetic in r²SCAN, unlike the real metal; the moments lower that metal by about 40 meV per Y atom), hcp Sc (ferromagnetic in r²SCAN, unlike the real metal; the moments lower that metal by about 40 meV per Sc atom), fcc Al and orthorhombic S₈.", "No moments survive from a start with parallel spins.", "The band gap is indirect, from Γ to the zone-boundary point k = (0, 0.5, 1). The least direct gap lies at the zone-boundary point k = (0, 0.5, 1). Here k is in the reciprocal axes of the conventional cell."]}, "run_times": {"relaxation_and_ground_state": ["The learned potential PET-MAD, first guess at the structure, which DFT may not use (10 atoms): 15 s on 4 vCPUs (AMD EPYC).", "r²SCAN single point, 2 runs (10 atoms): 13 s (50 k-points, spin-polarised) and 15 s (6×6×6 k-mesh) on 4 vCPUs (AMD EPYC).", "r²SCAN relaxation (10 atoms, 50 k-points, 5 steps): 15 s on 4 vCPUs (AMD EPYC).", "r²SCAN single point with band energies, 2 runs (10 atoms, 50 k-points): 9 s (bands at 10 k-points) and 20 s (bands at 68 k-points) on 4 vCPUs (AMD EPYC).", "Together these used 5.8 vCPU-minutes."]}}